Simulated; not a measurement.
{"formula": "C19H21NO3", "space_group": "P1", "property": "relaxed structure and formation energy", "method": {"name": "r²SCAN+rVV10", "program": "dft", "known_error": "On molecular and organic crystals with hydrogen in our tests, none with a Hubbard U, it put 14 formation energies 0.1 eV per atom below their measured enthalpies, and made volumes 5% too small, on average. Its competing phases and elements may have used any of our builds. Put on one zero, their energies agreed within 0.13 meV per atom in nine of ten, but about one magnetic run in fifty ended in another state."}, "notes": ["The hull is built from a list of measured and predicted phases of these elements, in the same method. Most of those were relaxed by a learned potential and then loosely by DFT, which in a few left the potential's cell as it was.", "The formation energy leaves out zero-point energy, which matters with so much hydrogen.", "The cohesive energy is relative to free atoms, and not to free molecules.", "An organic compound can lie far above the hull and still keep, since its bonds change only over high barriers.", "The groups are judged by their atoms' distances, and leave out bonds to metals.", "A label such as C1 counts that element's sites, in the structure's order.", "The formation energy is relative to graphite, H₂ molecules, O₂ molecules and N₂ molecules.", "Our list of phases has no other structure of this formula, so none was compared.", "In a crystal of molecules, the gap in r²SCAN+rVV10 was typically 35 to 45% narrower than by G₀W₀ in our tests."], "values": {"formation_energy_eV_per_atom": -0.174, "energy_above_hull_meV_per_atom": 167, "cohesive_energy_eV_per_atom": 4.92, "band_gap_eV": 4.16, "gap_is_direct": false, "least_direct_gap_eV": 4.19, "density_g_per_cm3": 1.37, "volume_Å3_per_atom": 8.57, "magnetic_order": "none", "covalent_groups_of_non_metals_per_formula_unit": {"C19H21NO3": 1}, "dimensions_of_bonding": 0, "is_polar": true, "nearest_neighbours_Å": {"H–O": 0.97, "C–H": 1.08, "C–O": 1.23, "C–N": 1.35, "C–C": 1.39}, "neighbours": {"C1": "1 H at 1.10 Å, 1 O at 1.42 Å and 2 C at 1.51 and 1.56 Å", "C2": "3 C (1 at 1.39, 1 at 1.40 and 1 at 1.51 Å)", "C3": "2 H at 1.09 Å (108° apart), 1 N at 1.46 Å and 1 C at 1.53 Å (N–C–C 104°)", "C4, C7, C8, C11, C14, C15, C16, C17 and C18": "1 H at 1.08 to 1.09 Å and 2 C at 1.39 to 1.40 Å (C–C–C 119 to 121°)", "C5": "4 C at 1.52 to 1.56 Å", "C6": "3 H at 1.09 Å and 1 C at 1.52 Å", "C9": "1 O at 1.23 Å, 1 N at 1.35 Å (O–C–N 126°) and 1 C at 1.53 Å", "C10": "2 C at 1.39 and 1.40 Å and 1 N at 1.42 Å", "C12": "1 O at 1.35 Å and 2 C at 1.40 Å", "C13": "3 H at 1.09 Å and 1 O at 1.43 Å", "C19": "2 H at 1.09 Å (107° apart) and 2 C at 1.53 and 1.54 Å (C–C–C 106°)", "H1, H2, H3, H4, H5, H6, H7, H8, H9, H10, H11, H12, H13, H15, H16, H17, H18, H19, H20 and H21": "1 C at 1.08 to 1.10 Å", "H14": "1 O at 0.97 Å, facing 1 O at 1.93 Å (O–H···O 156°)", "O1": "2 C at 1.35 and 1.43 Å (116° apart)", "O2": "1 C at 1.23 Å", "O3": "1 H at 0.97 Å and 1 C at 1.42 Å", "N": "3 C (1 at 1.35, 1 at 1.42 and 1 at 1.46 Å)"}, "lowest_mixture_of_other_formulas": [{"formula": "C", "share_of_atoms": 0.364}, {"formula": "CH4", "space_group": "I-43m", "share_of_atoms": 0.341, "formation_energy_eV_per_atom": -0.258, "structure_is_from": "the Materials Project"}, {"formula": "NH3·H2O", "space_group": "Pbca", "share_of_atoms": 0.159, "formation_energy_eV_per_atom": -0.675}, {"formula": "H2O", "space_group": "R-3", "share_of_atoms": 0.136, "formation_energy_eV_per_atom": -1.067, "structure_is_from": "the Materials Project"}], "energy_above_that_mixture_meV_per_atom": 167}, "measured": ["Measured at 100 K: a = 6.786 Å, b = 7.771 Å, c = 8.180 Å, α = 112.39°, β = 91.91° and γ = 96.50° (Hayashi et al., Journal of the American Chemical Society, 2016; COD 4130305). The relaxed volume is 4.5% smaller. In the measured cell, the relaxed fractional coordinates put every atom but H within 0.11 Å of its measured place, and every H within 0.25 Å. A measured place of H is often rough, above all where it was found with X-rays, which hardly see H and put it too near the atom that it is bonded to.", "Measured: volume 8.97 Å³/atom (100 K, diffraction)."], "structure": {"cell": {"a": 6.753, "b": 7.622, "c": 8.042, "alpha": 112.77, "beta": 92.1, "gamma": 97.28}, "sites": [["C", "1a", 0, 0, 0], ["C", "1a", 0.0043, 0.0628, 0.203], ["C", "1a", 0.0113, 0.5831, 0.0585], ["C", "1a", 0.0309, 0.1809, 0.58], ["C", "1a", 0.0593, 0.7969, 0.8962], ["C", "1a", 0.0816, 0.7714, 0.7008], ["C", "1a", 0.1674, 0.1932, 0.3119], ["C", "1a", 0.1802, 0.2536, 0.4991], ["C", "1a", 0.2583, 0.7826, 0.9838], ["C", "1a", 0.3678, 0.6179, 0.1723], ["C", "1a", 0.3975, 0.7097, 0.3593], ["C", "1a", 0.4699, 0.4641, 0.0795], ["C", "1a", 0.524, 0.219, 0.8032], ["C", "1a", 0.5292, 0.6511, 0.4577], ["C", "1a", 0.6029, 0.4058, 0.1776], ["C", "1a", 0.6313, 0.4998, 0.3656], ["C", "1a", 0.8507, -0.0034, 0.2859], ["C", "1a", 0.8659, 0.0536, 0.4729], ["C", "1a", 0.9122, 0.6335, 0.9117], ["H", "1a", 0.0001, 0.4277, 0.0212], ["H", "1a", 0.0431, 0.223, 0.7256], ["H", "1a", 0.1114, 0.1018, 0.9739], ["H", "1a", 0.1242, 0.6315, 0.6219], ["H", "1a", 0.1969, 0.8834, 0.6967], ["H", "1a", 0.2858, 0.248, 0.2493], ["H", "1a", 0.3061, 0.3581, 0.5815], ["H", "1a", 0.3138, 0.8263, 0.4258], ["H", "1a", 0.4735, 0.1728, 0.6608], ["H", "1a", 0.4825, 0.1029, 0.8489], ["H", "1a", 0.5504, 0.7224, 0.6044], ["H", "1a", 0.6864, 0.2598, 0.8237], ["H", "1a", 0.6814, 0.2859, 0.1093], ["H", "1a", 0.7028, 0.9466, 0.9572], ["H", "1a", 0.734, 0.4509, 0.4394], ["H", "1a", 0.7176, 0.9008, 0.2063], ["H", "1a", 0.749, -0.0033, 0.5352], ["H", "1a", 0.763, 0.671, 0.9415], ["H", "1a", 0.8942, 0.5096, 0.7822], ["H", "1a", 0.9505, 0.6448, 0.1893], ["H", "1a", 0.9409, 0.7833, 0.638], ["O", "1a", 0.4264, 0.3802, 0.8977], ["O", "1a", 0.4246, 0.8646, 0.975], ["O", "1a", 0.8144, 0.0128, 0.9205], ["N", "1a", 0.2215, 0.6664, 0.0734]], "relaxed_in": "r²SCAN+rVV10", "before_relaxation": {"source": "a measured one from the Crystallography Open Database", "space_group": "P1", "cell": {"a": 6.786, "b": 7.771, "c": 8.18, "alpha": 112.39, "beta": 91.91, "gamma": 96.5}, "sites": [["C", "1a", 0, 0, 0], ["C", "1a", 0.0049, 0.0639, 0.2003], ["C", "1a", 0.0144, 0.5915, 0.0618], ["C", "1a", 0.0325, 0.1849, 0.57], ["C", "1a", 0.0609, 0.801, 0.9008], ["C", "1a", 0.0863, 0.7737, 0.7076], ["C", "1a", 0.1681, 0.1876, 0.3034], ["C", "1a", 0.1811, 0.249, 0.4876], ["C", "1a", 0.2586, 0.7872, 0.9887], ["C", "1a", 0.37, 0.6247, 0.1745], ["C", "1a", 0.4022, 0.7179, 0.3571], ["C", "1a", 0.469, 0.4712, 0.0854], ["C", "1a", 0.5188, 0.2258, 0.8148], ["C", "1a", 0.5345, 0.6612, 0.4536], ["C", "1a", 0.602, 0.4138, 0.1812], ["C", "1a", 0.6334, 0.5093, 0.3649], ["C", "1a", 0.8525, 0.0052, 0.2856], ["C", "1a", 0.8683, 0.0634, 0.4688], ["C", "1a", 0.916, 0.6417, 0.9173], ["H", "1a", 0.0021, 0.4537, 0.0263], ["H", "1a", 0.0428, 0.2238, 0.6954], ["H", "1a", 0.1006, 0.0904, 0.9764], ["H", "1a", 0.1267, 0.65, 0.6436], ["H", "1a", 0.1885, 0.8716, 0.7039], ["H", "1a", 0.2718, 0.2305, 0.2473], ["H", "1a", 0.2921, 0.335, 0.5564], ["H", "1a", 0.3332, 0.8212, 0.4167], ["H", "1a", 0.4745, 0.1753, 0.6881], ["H", "1a", 0.4851, 0.1293, 0.8628], ["H", "1a", 0.5571, 0.7256, 0.5786], ["H", "1a", 0.6632, 0.2634, 0.8306], ["H", "1a", 0.6709, 0.3104, 0.122], ["H", "1a", 0.7206, 0.9616, 0.9615], ["H", "1a", 0.7238, 0.4698, 0.4303], ["H", "1a", 0.7374, 0.9251, 0.2179], ["H", "1a", 0.7658, 0.0197, 0.5255], ["H", "1a", 0.7858, 0.6844, 0.9513], ["H", "1a", 0.8947, 0.5314, 0.8032], ["H", "1a", 0.9539, 0.6472, 0.1755], ["H", "1a", 0.9598, 0.7822, 0.6517], ["O", "1a", 0.4219, 0.3857, 0.9065], ["O", "1a", 0.4234, 0.8672, 0.9805], ["O", "1a", 0.8132, 0.0124, 0.9225], ["N", "1a", 0.2227, 0.673, 0.0765]]}}, "notes_on_the_results": {"notes": ["DFT reaches this structure both by itself and after a learned potential has taken the relaxation's first steps. No distortion of lower symmetry was looked for, except any that an order of spins or orbitals brings, so the crystal may be unstable against one.", "The strongest bonds, judged by their lengths, form separate C₁₉H₂₁O₃N groups, and the shortest contact between those is H–O at 1.93 Å. Between atoms other than H it is O–O at 2.85 Å.", "No moments survive from a start with parallel spins.", "The band gap is indirect, from the zone-boundary point k = (0, 0.5, 0) to Γ. The least direct gap lies at the zone-boundary point k = (0, 0.5, 0). Here k is in the reciprocal axes of the conventional cell."]}, "run_times": {"relaxation_and_ground_state": ["The learned potential PET-MAD, first guess at the structure, which DFT may not use (44 atoms): 55 s on 4 vCPUs (AMD EPYC).", "r²SCAN+rVV10 single point, 2 runs (44 atoms, 36 k-points, spin-polarised): 12 to 19 s each on 16 vCPUs (AMD EPYC).", "r²SCAN+rVV10 relaxation, 5 runs (44 atoms): from 14 s (36 k-points, 2 steps) to 30 s (36 k-points, 13 steps) on 16 vCPUs (AMD EPYC), summing to 1.9 min.", "r²SCAN+rVV10 single point with band energies, 2 runs (44 atoms, 36 k-points): 12 s (bands at 14 k-points) and 24 s (bands at 117 k-points) on 16 vCPUs (AMD EPYC).", "Together these used 52 vCPU-minutes."]}}